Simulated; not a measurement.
{"series": "CCCH2O* → CH2CC* + O*, on the clean faces of conductors", "what_changes": "the face", "about": "These values are gathered from the members' own records, and the series may have further members that aren't given here. A pair of members is compared in the methods that have both. The methods disagree on it if two put it in opposite orders, each by more than any stated margin, and it's otherwise too close to tell if one is within that margin. Signs are counted likewise. A percentage is null where the mean size is within the margin. Agreement between methods doesn't show that they're right.", "quantities": [{"quantity": "the reaction's energy, in eV", "methods_and_checks": ["Plane-wave PAW DFT. rev-vdW-DF2 made the structures and vibrations, from starts that learned potentials proposed, and r²SCAN+rVV10, optB88-vdW and RPBE are single points on those structures. optB88-vdW is close kin to rev-vdW-DF2, so their agreement shows little, and RPBE has no dispersion, so it binds large fragments too weakly. A star marks what is adsorbed. Each fragment is alone in its cell on a clean face, where a film that grows is crowded and rough. Energies are electronic, with no zero-point energy unless they say so. Against 9 binding energies of H, O and small molecules on Ru, Rh and Ir, derived from measurements, the mean absolute error was 0.33 eV (29% of the mean size) in rev-vdW-DF2, 0.49 (43%) in r²SCAN+rVV10, 0.33 (29%) in optB88-vdW and 0.29 (25%) in RPBE. In rev-vdW-DF2, all of them were too strong. RPBE's error is mostly that of NH₃ and two alkanes, which it binds too weakly or not at all. In rev-vdW-DF2, 7 differences between them of over 0.2 eV (0.61 on average) were 25% off, and 100% had the right sign. So rev-vdW-DF2 missed our pass mark (0.2 eV and 25%, with differences under 50% off and 85% right in sign). Trends between faces are barely tested. No measured case had a halogen, a precursor or a large ligand, or was on Mo or a compound."], "members": [{"member": "Cu(111)", "rev-vdW-DF2": 0.21, "r²SCAN+rVV10": 0.05, "optB88-vdW": 0.23, "RPBE": 0.28}, {"member": "Ir(100)", "rev-vdW-DF2": -0.55, "r²SCAN+rVV10": -0.57, "optB88-vdW": -0.6, "RPBE": -0.59}], "agreement": {"margin": 0.05, "all methods but RPBE": {"on_each_member's_sign": {"agree": 1, "disagree": 0, "too_close_to_tell": 1}, "on_each_pair's_order": {"agree": 1, "disagree": 0}}, "all methods": {"on_each_member's_sign": {"agree": 1, "disagree": 0, "too_close_to_tell": 1}, "on_each_pair's_order": {"agree": 1, "disagree": 0}}, "r²SCAN+rVV10 against rev-vdW-DF2": {"on_each_member's_sign": {"agree": 1, "disagree": 0, "too_close_to_tell": 1}, "on_each_pair's_order": {"agree": 1, "disagree": 0}, "mean_difference": -0.09, "mean_absolute_difference_as_percent_of_the_mean_size": 23.7, "mean_absolute_difference_in_changes_between_members_as_percent_of_their_mean_size": 18.4}, "optB88-vdW against rev-vdW-DF2": {"on_each_member's_sign": {"agree": 2, "disagree": 0}, "on_each_pair's_order": {"agree": 1, "disagree": 0}, "mean_difference": -0.015, "mean_absolute_difference_as_percent_of_the_mean_size": 9.2, "mean_absolute_difference_in_changes_between_members_as_percent_of_their_mean_size": 9.2}, "RPBE against rev-vdW-DF2": {"on_each_member's_sign": {"agree": 2, "disagree": 0}, "on_each_pair's_order": {"agree": 1, "disagree": 0}, "mean_difference": 0.015, "mean_absolute_difference_as_percent_of_the_mean_size": 14.5, "mean_absolute_difference_in_changes_between_members_as_percent_of_their_mean_size": 14.5}}}, {"quantity": "the barrier, as the rise from the reactants to the highest of them, the top and the products, in eV", "methods_and_checks": ["Plane-wave PAW DFT. rev-vdW-DF2 made the structures and vibrations, from starts that learned potentials proposed, and r²SCAN+rVV10, optB88-vdW and RPBE are single points on those structures. optB88-vdW is close kin to rev-vdW-DF2, so their agreement shows little, and RPBE has no dispersion, so it binds large fragments too weakly. A star marks what is adsorbed. Each fragment is alone in its cell on a clean face, where a film that grows is crowded and rough. Energies are electronic, with no zero-point energy unless they say so. Against 15 barriers of small molecules on Ru, Rh, Ir and NiAl, derived from measurements (three are those of functionals that match molecular beams, one of them RPBE), the mean absolute error was 0.41 eV (46% of the mean size) in rev-vdW-DF2, 0.50 (55%) in r²SCAN+rVV10, 0.35 (39%) in optB88-vdW and 0.16 (18%) in RPBE. On average rev-vdW-DF2 put the 7 from the gas 0.56 eV (77%) too low, the 5 splittings on the surface 0.29 eV (31%) too low and the 3 recombinations 0.28 eV (22%) too high. In rev-vdW-DF2, 29 differences between them of over 0.2 eV (0.87 on average) were 58% off, and 86% had the right sign. So rev-vdW-DF2 missed our pass mark (0.2 eV and 25%, with differences under 50% off and 85% right in sign). RPBE met it. Trends between faces are barely tested. No measured case had a halogen, a precursor or a large ligand, or was on Mo or a silicide."], "members": [{"member": "Cu(111)", "rev-vdW-DF2": 0.8, "r²SCAN+rVV10": 0.91, "optB88-vdW": 0.76, "RPBE": 0.79}, {"member": "Ir(100)", "rev-vdW-DF2": 0.79, "r²SCAN+rVV10": 0.92, "optB88-vdW": 0.75, "RPBE": 0.77}], "agreement": {"margin": 0.05, "all methods but RPBE": {"on_each_member's_sign": {"agree": 2, "disagree": 0}, "on_each_pair's_order": {"agree": 0, "disagree": 0, "too_close_to_tell": 1}}, "all methods": {"on_each_member's_sign": {"agree": 2, "disagree": 0}, "on_each_pair's_order": {"agree": 0, "disagree": 0, "too_close_to_tell": 1}}, "r²SCAN+rVV10 against rev-vdW-DF2": {"on_each_member's_sign": {"agree": 2, "disagree": 0}, "on_each_pair's_order": {"agree": 0, "disagree": 0, "too_close_to_tell": 1}, "mean_difference": 0.12, "mean_absolute_difference_as_percent_of_the_mean_size": 15.1, "mean_absolute_difference_in_changes_between_members_as_percent_of_their_mean_size": null}, "optB88-vdW against rev-vdW-DF2": {"on_each_member's_sign": {"agree": 2, "disagree": 0}, "on_each_pair's_order": {"agree": 0, "disagree": 0, "too_close_to_tell": 1}, "mean_difference": -0.04, "mean_absolute_difference_as_percent_of_the_mean_size": 5.0, "mean_absolute_difference_in_changes_between_members_as_percent_of_their_mean_size": null}, "RPBE against rev-vdW-DF2": {"on_each_member's_sign": {"agree": 2, "disagree": 0}, "on_each_pair's_order": {"agree": 0, "disagree": 0, "too_close_to_tell": 1}, "mean_difference": -0.015, "mean_absolute_difference_as_percent_of_the_mean_size": 1.9, "mean_absolute_difference_in_changes_between_members_as_percent_of_their_mean_size": null}}}]}